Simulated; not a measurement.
{"formula": "CdZn2S3", "space_group": "Cc", "property": "point defect", "of": {"defect": "S on Cd's site"}, "method": {"name": "HSE06 supercell at one k-point, with the atoms held where r²SCAN left them after a search in PBEsol, and corrected for its size", "program": "VASP 6.6.1, with our DFT code for the band gap and the permittivities, and pydefect 0.10.1 for the correction", "known_error": "This sort of defect wasn't checked systematically, but donors' levels deeper than 0.1 eV were 0.3 eV from measured ones on average, and anion vacancies' 0.5 eV."}, "notes": ["Charges from +4 to −2 were calculated, in a supercell of 48 atoms whose images lie 10.3 Å apart. There, at one mean-value k-point, away from Γ, VASP relaxed 27 defect structures with PBEsol, and then, with r²SCAN, the best at each charge that the defect held. A relaxation stops, often at its first step in the second functional, once it is predicted to gain under 4 meV more in the first or 8 meV in the second, and that gain is counted. One that runs out of steps may have up to 50 meV left. The size correction (after Kumagai and Oba) uses a static permittivity of 8.8 to 8.9 by axis.", "Only the nearest neighbours are listed, so longer bonds may be left out.", "The remaining notes are on the crystal's structure and ground state.", "The gap in r²SCAN is typically 20 to 30% too narrow, by our tests."], "caution": "Some of these results are doubtful; see the notes after them.", "structure": {"cell": {"a": 6.787, "b": 11.804, "c": 6.76, "beta": 109.08}, "sites": [["Cd", "4a", 0, 0.0869, 0], ["Zn", "4a", 0.0004, 0.417, 0.0028], ["Zn", "4a", 0.0017, 0.2547, 0.5038], ["S", "4a", 0.1053, 0.4185, 0.3696], ["S", "4a", 0.1357, 0.2625, 0.8717], ["S", "4a", 0.1386, 0.0947, 0.3946]], "relaxed_in": "r²SCAN", "starting_structure": "a calculated one from the Alexandria database"}, "values": {"host_band_gap_eV": 2.82, "stable_charges": [2, 1, 0, -1, -2], "transition_levels": [{"charges": "+2/+1", "above_valence_band_eV": 0.0, "below_conduction_band_eV": 2.81}, {"charges": "+1/0", "above_valence_band_eV": 0.72, "below_conduction_band_eV": 2.1}, {"charges": "0/-1", "above_valence_band_eV": 1.95, "below_conduction_band_eV": 0.87}, {"charges": "-1/-2", "above_valence_band_eV": 2.07, "below_conduction_band_eV": 0.75}]}, "ground_state": {"method": "r²SCAN", "program": "our DFT code", "energy_above_hull_meV_per_atom": 10, "magnetic_order": "none"}, "notes_on_the_results": {"notes": ["VASP then ran HSE06 on five of the defect's structures and on the perfect cell, with the atoms held. Those are the states that were stable in r²SCAN or might become so, and the hybrid hasn't tested any other charge. The valence-band top is the perfect cell's highest level, moved by r²SCAN's step from its k-point to the true top, and the gap of 2.8 eV is HSE06's by our DFT code.", "As the Fermi level rises through the gap, the defect's charge goes from +2 to +1, then 0, then −1, then −2. (+2/+1) lies 0.00 eV above the valence-band top and 2.81 eV below the conduction-band bottom. (+1/0) lies 0.72 eV above the valence-band top and 2.10 eV below the conduction-band bottom. (0/−1) lies 1.95 eV above the valence-band top and 0.87 eV below the conduction-band bottom. (−1/−2) lies 2.07 eV above the valence-band top and 0.75 eV below the conduction-band bottom.", "Counting from the valence-band top, the study from r²SCAN's energies, in the same gap, has (+2/+1) at 0.10 eV; (+1/0) at 0.79 eV; (0/−1) at 1.84 eV; (−1/−2) at 2.09 eV.", "At a charge of +2, it has 3 S at 2.07 to 2.72 Å, where Cd had 4 S at 2.53 Å (of which 1 S is now 2.73 Å away). At a charge of +1, with one unpaired electron and 66% of the atoms' spin on two S, it has 2 S at 2.10 Å, where Cd had 4 S at 2.53 Å (of which 2 S are now 2.93 to 2.99 Å away), and lies 0.5 Å off the site. At a charge of 0, it has 3 S at 2.16 to 2.69 Å, where Cd had 4 S at 2.53 Å (of which 1 S is now 3.30 Å away), and lies 0.8 Å off the site. At a charge of −1, with one unpaired electron and 61% of the atoms' spin on one S, it has 1 S at 2.08 Å, where Cd had 4 S at 2.53 Å (of which 3 S are now 2.84 to 3.31 Å away), and lies 1.0 Å off the site. At a charge of −2, it has 1 S at 2.07 Å and 1 Zn at 2.28 Å, where Cd had 4 S at 2.53 Å (of which 3 S are now 3.11 to 3.65 Å away), and lies 1.7 Å off the site, and one S atom has moved 0.9 Å away from the defect's site.", "That near the valence-band top, and at so high a charge, (+2/+1) may not lie in the gap at all, given the error of the correction for the cell's size.", "The charge −1 is stable by only 0.06 eV, which is within this method's error, so it may not be stable at all. HSE06 often makes so wide a gap too narrow, by a few tenths of an eV or, in the widest, by over 2 eV, so levels may lie further from one edge or both than is given, and one just inside the true gap may be missed."]}, "run_times": {"this_property": ["Our DFT code, r²SCAN single point (12 atoms, 36 k-points): 7 s on 4 vCPUs (AMD EPYC 9R45).", "Our DFT code, HSE06 single point (12 atoms, 36 k-points): 59 s on 16 vCPUs (AMD EPYC).", "Our DFT code, r²SCAN single point with band energies (12 atoms, 80 k-points, bands at 4 k-points): 21 s on 4 vCPUs (AMD EPYC).", "Our DFT code, r²SCAN DFPT Γ-point phonons, permittivity and Born charges with their ground state (12 atoms, 4×4×4 k-mesh, further k-points of its own for the field's response): 87 s on 16 vCPUs (AMD EPYC).", "pydefect, finite-size charge corrections, 29 runs: 2 to 3 s each on 4 vCPUs, summing to 67 s.", "Its runs, timed or not, include those on the perfect crystal, and the semilocal search for the defect's structures."]}}